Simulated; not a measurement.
{"formula": "LiCrP2S6", "space_group": "C2/c", "property": "electric field gradients and quadrupole couplings", "method": {"name": "r²SCAN+rVV10", "program": "dft", "known_error": "In our tests on 74 crystals, none a known magnet or with a U, 83 quadrupole couplings lay typically 10% from the measured ones, but small ones can be far off, and in four salts with nearly degenerate d orbitals Fe's Mössbauer splittings were mostly 1.6 to 3 times too large."}, "notes": ["The gradients are for atoms at rest. Vzz is the tensor's principal value of largest size. A coupling is the size of eQVzz/h, for the isotope's tabulated quadrupole moment Q (Stone, IAEA, INDC(NDS)-0833, 2021). A site's number counts its element's sites in the structure's order.", "The gradients are those of the magnetic state, whose order, uneven filling of the orbitals or slight distortion can give a site a gradient or an asymmetry that the structure's symmetry forbids. Where it makes a site's atoms differ, the largest is given. An NQR line leaves out the hyperfine field of that order, which would split it.", "The remaining notes are on the crystal's structure and ground state.", "Without a U, the gap in r²SCAN+rVV10 of a compound with moments on an open d shell can be several times too narrow.", "r²SCAN+rVV10 can choose the wrong magnetic order, or give one to a crystal that really has none."], "caution": "Some of these results are doubtful; see the notes after them.", "structure": {"cell": {"a": 6.778, "b": 10.339, "c": 11.69, "beta": 94.69}, "sites": [["Li", "4e", 0, 0.1508, 0.25], ["Cr", "4e", 0, 0.5126, 0.25], ["P", "8f", 0.1492, 0.1638, 0.7188], ["S", "8f", 0.149, 0.3309, 0.6274], ["S", "8f", 0.1559, 0.3453, 0.1396], ["S", "8f", 0.1947, 0.0043, 0.6241]], "relaxed_in": "r²SCAN+rVV10", "starting_structure": "a guess, made by putting other elements into another crystal's structure, and relaxing or resizing it with learned potentials"}, "values": {"sites": {"Li": {"Vzz_1e21_V_per_m2": -0.027, "asymmetry": 0.2, "Vzz_axis": "at 39° to its shortest bond (to S)", "isotope": "7Li", "quadrupole_coupling_size_MHz": 0.026, "highest_NQR_line_MHz": 0.013}, "Cr": {"Vzz_1e21_V_per_m2": 0.24, "asymmetry": 0.65, "isotope": "53Cr", "quadrupole_coupling_size_MHz": 0.853, "highest_NQR_line_MHz": 0.455}, "P": {"Vzz_1e21_V_per_m2": 0.62, "asymmetry": 0.8}, "S1": {"Vzz_1e21_V_per_m2": 16.9, "asymmetry": 0.43, "isotope": "33S", "quadrupole_coupling_size_MHz": 28.4, "highest_NQR_line_MHz": 14.6}, "S2": {"Vzz_1e21_V_per_m2": 16.4, "asymmetry": 0.54, "isotope": "33S", "quadrupole_coupling_size_MHz": 27.5, "highest_NQR_line_MHz": 14.4}, "S3": {"Vzz_1e21_V_per_m2": 16.9, "asymmetry": 0.49, "isotope": "33S", "quadrupole_coupling_size_MHz": 28.3, "highest_NQR_line_MHz": 14.7}}}, "ground_state": {"method": "r²SCAN+rVV10", "program": "dft", "energy_above_hull_meV_per_atom": 0, "magnetic_order": "antiferromagnetic"}, "notes_on_the_results": {"notes": ["Where the asymmetry is near 1, Vzz's sign and axis say little."]}, "run_times": {"this_property": ["r²SCAN+rVV10 single point with electric field gradients (40 atoms, 64 k-points, spin-polarised): 2.0 min on 16 vCPUs (Intel Xeon)."]}}